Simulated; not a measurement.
{"formula": "LaCoAsN", "space_group": "P4/nmm", "property": "magnetic moments under pressure", "method": {"name": "r²SCAN, from cells of slightly less and more volume with the shape and atoms relaxed, at 0 K", "program": "dft", "known_error": "In our tests of r²SCAN on three strongly magnetic metals, the net moment's fall with pressure was within 12% of the measured one in two of them, but three times too small in YFe₂, and in 29 crystals whose d ln m/d ln V was 1 or more, another meta-GGA found no magnetic order in half, and typically differed by a factor of two in the rest."}, "notes": ["The remaining notes are on the crystal's structure and ground state.", "r²SCAN can give a metal moments that are too large, or that the real one lacks, and can choose the wrong order."], "caution": "The crystal's structure or ground state is in some doubt; see the notes after the results.", "values": {"log_moment_slope_with_log_volume": 2.79, "hydrostatic_bulk_modulus_GPa": 142}, "structure": {"origin_choice": 2, "cell": {"a": 3.882, "c": 8.372}, "sites": [["La", "2c", 0.25, 0.25, 0.3384], ["Co", "2a", 0.75, 0.25, 0], ["As", "2c", 0.25, 0.25, 0.8564], ["N", "2c", 0.25, 0.25, 0.6277]], "relaxed_in": "r²SCAN", "starting_structure": "a guess, made by putting other elements into another crystal's structure, and relaxing or resizing it with learned potentials"}, "ground_state": {"method": "r²SCAN", "program": "dft", "energy_above_hull_meV_per_atom": 0, "magnetic_order": "ferromagnetic", "kind_of_order_is_decided_in_this_method": false}, "notes_on_the_results": {"notes": ["With 2% less and more volume (steps of 0.02 in ln V), and the shape and atoms relaxed, in the same magnetic order, the pressure changes by +2.93 and −2.73 GPa, which is a bulk modulus of 142 GPa. Each 1% of volume changes a by 0.39% and c by 0.22%.", "The integral of the spin density's size, which is 0.19 μB per atom, changes by −6.33% when squeezed and by +4.82% when stretched, so d ln m/d ln V is 2.79. The net moment changes by −0.038 and +0.028 μB per formula unit.", "The remaining notes are on the crystal's structure and ground state.", "The magnetic order is undecided, since the lowest states are too close to rank with confidence."]}, "run_times": {"this_property": ["r²SCAN relaxation in a fixed cell, 7 runs (8 atoms, 648 k-points, spin-polarised): from 17 s to 24 s (both of those: 3 steps) on 16 vCPUs (AMD EPYC), summing to 2.4 min."]}}